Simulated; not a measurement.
{"property": "XPS core-level shifts at a defect", "host": "zinc-blende GaAs", "formula": "GaAs", "space_group": "F-43m", "defect": "a vacancy of As", "symbol": "v_As(+3)", "charge": 3, "series": ["Core-level shifts of the host's atoms around native defects in zinc-blende GaAs"], "method": "Every value is calculated by DFT, and not measured, in the plane-wave PAW program VASP 6.6.1. The cell has 216 sites, on a lattice from r²SCAN in our DFT code, with one mean-value k-point, a cutoff of 410 eV, a finer grid for the density than usual and the PAW files As_GW and Ga_GW. The Ga that gets a hole has Ga_d_GW instead, whose d shell is in the valence, both with the hole and without, but not in the relaxation or the table of atoms. The start is the lowest state of this charge in an earlier search of many sites, shapes and spins, in r²SCAN and HSE06. Its relaxation is in the meta-GGA r²SCAN, as a closed shell. That state's bonds, charges and core levels are used to choose at most three atoms, within 5.5 Å of the defect. On that structure, r²SCAN, the screened hybrid HSE06 and the GGA PBEsol give each one's binding energy as the difference of two total energies (ΔSCF), without and with a whole core hole. Its electron leaves the cell, the valence electrons relax, and the atoms and the other core electrons are held. The hole has no spin, and there is no spin–orbit coupling. Such an energy holds a constant of the PAW file, so only its shift is given, from a reference in the same supercell. Our own code aligns each cell with the perfect one by its far atoms' core levels, and takes out the potential of a charged defect's images, as Kumagai and Oba's point charges (Phys. Rev. B 89, 195205) in the crystal's calculated static permittivity. Bader charges are from critic2, with the smooth valence density summed in the whole density's basins, so they can differ from all-electron ones. The warm-ups start from neutral atoms' density, which in a charged cell draws a harmless warning from VASP's mixer (BRMIX).", "definitions": "A positive shift is to a higher binding energy. It's that between two peaks of one sample, with one Fermi level, in the limit of few defects. A defect that moves the Fermi level also moves all the peaks together, which isn't counted. A charged defect's own potential is counted, with no screening by free carriers or by a nearby defect of the other sign. The initial-state part is from the Kohn–Sham core level in the ground state, and the screening part is the rest, which is negative where the electrons screen the hole better than at the reference. The final state is the one that an SCF with a closed shell reached, and there are no satellites, widths or intensities. Few atoms lie beside a dilute defect, so a shift doesn't show that its peak could be seen. A small v is a vacancy.", "lab_check": "This method missed its lab check, whose mark was a mean miss of 25%. On 36 shifts of a host's atom with one or two known bonds changed, r²SCAN's mean miss was 0.63 eV, or 56% of the measured shifts' mean size (59% in HSE06 and 52% in PBEsol). Of the 34 that were measured at 0.3 eV or more, it gave 33 the right sign and 1 almost no shift, but it gave the smaller shift of Si–H in silicon the wrong sign. All are lines of O, C, Si, Ge or As, so no metal's line was checked, and none was measured at a lone defect in a bulk crystal. They are of the same bond at a surface, at an interface or in a film, where its strain, screening and charge differ. Our shift was too large in 13 of the 14 where our defect was charged (mostly O–H), and too small in 15 of the 22 where it was neutral. On 6 shifts between two forms of a guest, mostly in heavily doped or implanted samples, r²SCAN's mean miss was 2.55 eV (89%), with every sign right. Most of that miss is from two shifts in SiO₂ between forms of opposite charge, which it made about 2.5 times too large.", "known_error": "In our tests in r²SCAN, a cell about twice as large moved 35 shifts at 16 charged defects by a mean 0.02 eV (1.5% of their mean size) and at most 0.08, and 12 shifts at 6 neutral ones by a mean 0.04 eV (6%) and at most 0.15, at a deep defect in silicon. A cutoff of 600 eV with harder PAW files for the light elements moved 20 shifts by a mean 0.01 eV (0.7%). Like atoms' core levels in the perfect cells differ by up to 0.04 eV, and mostly by under 0.01, so a shift of under 0.1 eV means little. Searching 61 defects again, with three times the random moves, found a lower state at 7 of their 183 stable charges (4%).", "notes": ["With one k-point, atoms that should be alike beside a deep defect in silicon can differ in their places and shifts, and the most shifted of them is the one given. This host's narrow gap probably gives it the same error.", "This PAW file for As freezes the shallow 3d shell that holds the hole, which can put its shifts off, above all beside O or F. "], "lines": [{"line": "Ga 2p", "atom": "Ga4", "which": "the Ga whose bonds the defect changes most, or one of several such, which is on or near a site of its own, 3.0 Å from the nearest part of the defect", "neighbours_in_r²SCAN": "3 As at 2.39 Å", "Bader_charge_in_r²SCAN_e": 0.62, "against": "the line of Ga in the perfect crystal", "note": "With the hole the lowest empty level lies only 0.15 eV in r²SCAN and 0.07 eV in PBEsol above the highest filled one, at this k-point. So some charge may have fallen towards that hole, or another final state may lie close by, and this shift is less sure.", "shift_eV": {"r²SCAN": 1.19, "HSE06": 1.28, "PBEsol": 1.1}, "agreement_between_methods": "The three methods agree on the sign. They span 0.18 eV, or 15% of their mean size.", "parts_in_r²SCAN_eV": {"initial_state": 1.23, "screening": -0.04}, "alignment_and_images_included_in_r²SCAN_eV": 0.45, "reference_sites_in_r²SCAN": [{"neighbours": "4 As at 2.45 Å", "Bader_charge_e": 0.67}]}, {"line": "As 3d", "atom": "As6", "which": "of the As at and around the defect, the one with the largest initial-state shift, which is on or near a site of its own, 4.1 Å from the nearest part of the defect", "neighbours_in_r²SCAN": "4 Ga at 2.39 to 2.50 Å", "Bader_charge_in_r²SCAN_e": -0.65, "against": "the line of As in the perfect crystal", "shift_eV": {"r²SCAN": 0.77, "HSE06": 0.79, "PBEsol": 0.72}, "agreement_between_methods": "The three methods agree on the sign. They span 0.07 eV, or 9% of their mean size.", "parts_in_r²SCAN_eV": {"initial_state": 0.78, "screening": -0.01}, "alignment_and_images_included_in_r²SCAN_eV": 0.44, "reference_sites_in_r²SCAN": [{"neighbours": "4 Ga at 2.45 Å", "Bader_charge_e": -0.67}]}], "structure_in_r²SCAN": {"shape": "A 4-fold site of As is empty.", "largest_force_eV_per_Å": 0.02, "triplet_above_the_closed_shell_at_this_structure_and_k_point_eV": 0.88, "nearest_and_most_shifted_atoms": {"columns": "atom, x, y and z (Å from the defect's middle), Bader charge (e), and initial-state shift (eV; As 3d and Ga 2p) from its own site in the perfect crystal, or for one of the defect's own atoms from its reference. The initial-state shifts of Ga are rough here, with the d shell frozen, which has moved them by up to 0.6 eV, or more than their size", "rows": ["Ga1 -1.729 -1.728 -1.729 +0.61 +1.27", "Ga2 1.728 1.730 -1.729 +0.61 +1.27", "Ga3 -1.730 1.730 1.728 +0.61 +1.27", "Ga4 1.731 -1.730 1.730 +0.62 +1.29", "As5 -2.864 -0.041 2.866 -0.65 +0.78", "As6 0.041 -2.866 -2.865 -0.65 +0.78", "As7 0.041 2.865 2.866 -0.65 +0.78", "As8 2.866 2.865 0.041 -0.65 +0.78", "As9 -2.864 -2.866 0.041 -0.65 +0.78", "As10 2.866 -0.041 -2.865 -0.65 +0.78", "As11 -2.867 0.042 -2.867 -0.65 +0.78", "As12 -0.042 2.867 -2.867 -0.65 +0.78", "As13 -2.867 2.867 -0.042 -0.65 +0.78", "As14 2.868 0.039 2.867 -0.65 +0.78", "As15 -0.039 -2.868 2.868 -0.65 +0.78", "As16 2.868 -2.868 -0.039 -0.65 +0.78"]}, "primitive_cell_Å": ["2.8340 -2.8341 0.0000", "-2.8340 0.0000 -2.8340", "2.8340 2.8341 0.0000"], "supercell_matrix": [[3, 6, 3], [3, 0, 3], [3, 0, -3]], "nearest_image_Å": 17}, "run_times": ["r²SCAN relaxation in VASP, with core levels and a triplet's single point (215 atoms): 1,069 s on 16 vCPUs (AMD EPYC).", "r²SCAN relaxation of the perfect cell in VASP, with core levels (216 atoms): 655 s on 16 vCPUs (AMD EPYC).", "r²SCAN single point in VASP, and its Bader charges in critic2, 2 runs (215 to 216 atoms): 976 to 1,312 s each on 16 vCPUs (AMD EPYC).", "r²SCAN single points without a core hole and with each, in VASP, from a semilocal warm-up, 4 runs (215 to 216 atoms): 632 to 1,397 s each on 16 vCPUs (AMD EPYC).", "HSE06 single point without a core hole, in VASP, from a semilocal warm-up, 4 runs (215 to 216 atoms): 1,531 to 2,547 s each on 16 vCPUs (AMD EPYC, Intel Xeon).", "HSE06 single point with a core hole, in VASP, from a semilocal warm-up, 4 runs (215 to 216 atoms): 1,613 to 2,798 s each on 16 vCPUs (AMD EPYC, Intel Xeon).", "PBEsol single points without a core hole and with each, in VASP, from a semilocal warm-up, 4 runs (215 to 216 atoms): 375 to 630 s each on 16 vCPUs (AMD EPYC, Intel Xeon).", "PBEsol single point without a core hole, in VASP, from a semilocal warm-up (216 atoms): 140 s on 16 vCPUs (Intel Xeon)."]}